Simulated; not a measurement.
{"formula": "Ag2InGaTe4", "space_group": "I-4", "property": "point defect", "of": {"defect": "Sr on Ag's site", "site": ["Ag", "2c", 0, 0.5, 0.25]}, "method": {"name": "r²SCAN+rVV10 supercell at one k-point, searched from several starting structures in PBEsol, corrected for its size, and set against HSE06's band edges", "program": "VASP 6.6.1, with our DFT code for the band edges and the permittivity, and pydefect 0.10.1 for the correction", "known_error": "Twenty donors' levels were 0.15 eV from measured ones on average, but the seven deeper than 0.1 eV were 0.4 off and the worst 1.4; formation energies were 0.5 eV off for Schottky and Frenkel pairs, nearly all in halides, and a like calculation of neutral oxygen vacancies was 0.8 eV off."}, "notes": ["Charges from +1 to −1 were calculated, in a supercell of 48 atoms whose images lie 11.9 Å apart. There, at one mean-value k-point, away from Γ, VASP relaxed eleven defect structures with PBEsol, and then, with r²SCAN+rVV10, the best at each charge that the defect held. A relaxation stops, often at its first step in the second functional, once it is predicted to gain under 4 meV more in the first or 8 meV in the second, and that gain is counted. One that runs out of steps may have up to 50 meV left. The size correction (after Kumagai and Oba) uses a static permittivity of 11.9 to 12.5 by axis. Of two sites it is on the one that is lowest at a charge of +1, by 0.17 eV in PBEsol. Its other charges were started only there, and on another site its levels may differ.", "Only the nearest neighbours are listed, so longer bonds may be left out.", "The remaining notes are on the crystal's structure and ground state.", "r²SCAN+rVV10 puts Cu's and Ag's filled d levels too high, so such a compound's gap is typically 0.6 to 1.1 eV too narrow, and can close.", "With spin–orbit coupling a gap in r²SCAN+rVV10 is usually too narrow, so it needn't be nearer the real one than the gap without."], "caution": "Some of these results are doubtful; see the notes after them.", "structure": {"cell": {"a": 6.398, "c": 12.418}, "sites": [["Ag", "2a", 0, 0, 0], ["Ag", "2c", 0, 0.5, 0.25], ["In", "2b", 0, 0, 0.5], ["Ga", "2d", 0, 0.5, 0.75], ["Te", "8g", 0.2373, 0.2573, 0.8697]], "relaxed_in": "r²SCAN+rVV10", "starting_structure": "a calculated one from the Materials Project"}, "values": {"stable_charges": null, "transition_levels": null, "formation_energy_with_fermi_level_at_valence_band_top_eV": null, "formation_energy_with_fermi_level_in_mid_gap_eV": null}, "ground_state": {"method": "r²SCAN+rVV10", "program": "our DFT code", "energy_above_hull_meV_per_atom": 2, "magnetic_order": "none"}, "notes_on_the_results": {"notes": ["The band edges are HSE06's, by our DFT code, 1.1 eV apart. Aligned by the mean electrostatic potential, HSE06's valence-band top lies 0.27 eV below r²SCAN+rVV10's, and its conduction-band bottom 0.20 eV above r²SCAN+rVV10's, whose gap is 0.67 eV with the supercell's settings. These values leave out spin–orbit coupling, which narrows the ground state's gap by 0.19 eV. Unless it is said below, a deep level stays put while those edges move, so its depth changes by that edge's shift.", "The defect's levels aren't settled, since at a charge of −1 the whole cell rearranged. Started from the same rearrangement, the perfect supercell gains nothing that matters in PBEsol, so the rearrangement is the defect's own, and reaches too far for this cell.", "The study goes on without counting those runs of the defect, so none of the numbers below is settled. That leaves no calculated state at a charge of −1, though one there may be stable. It may lie far lower, so any formation energy below may be far too high, and any charge beyond those that were calculated is a guess. As the Fermi level rises through the gap, the defect's charge goes from +1 to 0. (+1/0) is shallow: no deeper state of its electron was found, and a hydrogen-like model with a calculated band mass of 0.098 free-electron masses binds it by under 0.01 eV.", "At a charge of +1, it has 4 Te at 3.13 Å, where Ag had 4 Te at 2.78 Å.", "Formation energy, not settled: 1.37 eV with the Fermi level in mid-gap (0.80 eV at the valence-band top and 1.93 eV at the conduction-band bottom), under the conditions of growth that favour the defect most, with chemical potentials, counted from the elements at 0 K, of −3.72 eV for Sr and 0.00 eV for Ag, in equilibrium with elemental Ag, solid AgGaTe₂ from the Materials Project and solid SrGa₂Te₄ from the Materials Project. These energies put the crystal 2 meV per atom above its competing phases of other formulas, which is within the functional's error, so it is taken as level with them, which narrows the chemical potentials' range or fixes them.", "At a charge of −1 at least one starting structure didn't settle, or rearranged the whole cell, and is left out.", "These further numbers aren't settled. A state at a charge of −1 isn't counted, since the whole cell rearranged. If it is counted, then by r²SCAN+rVV10's own states, at +1 and −1, (+1/−1) lies 0.02 eV below the conduction-band bottom."]}, "run_times": {"this_property": ["Our DFT code, r²SCAN single point, 2 runs (8 atoms): 10 s (36 k-points) and 18 s (144 k-points) on 4 vCPUs (AMD EPYC).", "Our DFT code, r²SCAN single point with band energies, 3 runs (8 atoms): from 9 s (75 k-points, bands at 4 k-points) to 27 s (5×5×5 k-mesh, bands at 80 k-points) on 4 vCPUs (AMD EPYC), summing to 49 s.", "Our DFT code, HSE06 single point, 2 runs (8 atoms, 75 k-points): 35 to 38 s each on 16 vCPUs (AMD EPYC).", "Our DFT code, r²SCAN DFPT Γ-point phonons, permittivity and Born charges with their ground state (8 atoms, 144 k-points, further k-points of its own for the field's response): 1.9 min on 16 vCPUs (AMD EPYC).", "pydefect, finite-size charge corrections, 16 runs: 2 to 4 s each on 4 vCPUs (AMD EPYC), summing to 45 s.", "Its runs, timed or not, include those on the perfect crystal, and any on an element, but not those behind its hull of competing phases."]}}